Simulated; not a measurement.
{"formula": "CaCu3Ga2Nb2O12", "space_group": "Pn-3", "property": "magnetic ground state among collinear orders", "method": {"name": "r²SCAN+U (U = 3 eV on Cu)", "program": "dft", "known_error": "It can choose the wrong order, or give one to a crystal that really has none, and on three antiferromagnets of divalent Cu in our tests, r²SCAN with a U made the strongest coupling 1.3 to 1.9 times the measured one. Its competing phases and elements may have used any of our builds. Put on one zero, their energies agreed within 0.13 meV per atom in nine of ten, but about one magnetic run in fifty ended in another state."}, "notes": ["The moments are spins alone, and a site's is that within a sphere whose radius is about 0.4 of its atom's shortest bond.", "In our tests on ten oxides and oxychlorides of divalent Cu, the gap in r²SCAN with a U missed measured ones by 0.4 eV on average, and was from 1.0 too narrow to 0.4 too wide."], "caution": "Some of these results are doubtful; see the notes after them.", "values": {"magnetic_order": "antiferromagnetic", "kind_of_order_is_decided_in_this_method": true, "net_moment_μB_per_formula_unit": 0.0, "site_moments_μB": {"Cu": [0.69, -0.69], "O": [0.07, -0.07]}, "list_of_orders": [{"order": "the ground state's order (spins opposed in all of the Cu–Cu pairs at 3.73 Å, none at 5.28 Å and all at 6.46 Å)", "energy_meV_per_magnetic_atom": -0.6}, {"order": "spins opposed in half of the Cu–Cu pairs at 3.73 Å, half at 5.28 Å and half at 6.46 Å", "energy_meV_per_magnetic_atom": -0.5}, {"order": "spins opposed in 1/3 of the Cu–Cu pairs at 3.73 Å, 2/3 at 5.28 Å and all at 6.46 Å", "energy_meV_per_magnetic_atom": -0.1}, {"order": "parallel spins", "energy_meV_per_magnetic_atom": 0}]}, "structure": {"origin_choice": 2, "cell": {"a": 7.462}, "sites": [["Ca", "2a", 0.25, 0.25, 0.25], ["Cu", "6d", 0.25, 0.75, 0.75], ["Ga", "4b", 0, 0, 0], ["Nb", "4c", 0.5, 0.5, 0.5], ["O", "24h", 0.0538, 0.5728, 0.7495]], "relaxed_in": "r²SCAN+U (U = 3 eV on Cu)", "starting_structure": "a calculated one from the Materials Project"}, "ground_state": {"method": "r²SCAN+U", "program": "dft", "energy_above_hull_meV_per_atom": 39}, "notes_on_the_results": {"notes": ["By their coarse meshes of k-points, the list's energies can be several meV off.", "The lowest orders that were compared lie within 1 meV per magnetic atom of each other, so in this method the crystal would order only below about 10 K, if at all, unless other pairs of spins couple more strongly.", "Learned potentials relaxed some other structures of this formula and put them higher, and DFT didn't calculate them, so one may still be lower.", "Spins are opposed in all of the Cu–Cu pairs at 3.73 Å and in none at 5.28 Å. The spins form alternating (111) layers, 2.2 Å apart.", "This is the lowest state found from 11 collinear starts. The list's distances and energies, per Cu, are from rougher runs with fewer k-points, on the structure relaxed from parallel spins. With the full k-points, and relaxed only where that promised a gain, this state lies 0.6 meV per Cu below parallel spins. Relaxing this order promised next to no gain, so its structure is the one to which the parallel start relaxed. The list leaves out further states, from +0.3 up.", "The electrons with a U may settle in several states, and this is the lowest that a search found in this cell."]}}